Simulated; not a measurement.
{"formula": "CsHSO4", "space_group": "P2_1/c", "property": "effective masses", "method": {"name": "r²SCAN without spin–orbit coupling or phonons, as the bare bands' conductivity masses, averaged over each edge's carriers at 300 K", "program": "The DFT code and BoltzTraP2 26.3.1", "known_error": "We have no test on bands as narrow as its holes', whose masses depend strongly on the functional, and whose real carriers often hop as small polarons, while in our tests the electrons' masses of 12 semiconductors were 8% off HSE06's."}, "notes": ["A carrier's mass is the harmonic mean over directions.", "The distance to the next band is the least at one k-point, among the states within 0.1 eV of the edge.", "A density-of-states mass gives the effective density of states at 300 K, and can lie under the conductivity mass where a band isn't parabolic.", "Values are capped at 50 mₑ. A heavier mass is only rough, and the interpolation's noise can make it far too light.", "The remaining notes are on the crystal's structure and ground state.", "The gap in r²SCAN is typically 20 to 30% too narrow, by our tests."], "structure": {"cell": {"a": 7.783, "b": 8.172, "c": 7.732, "beta": 110.61}, "sites": [["Cs", "4e", 0.2147, 0.1292, 0.2088], ["H", "4e", 0.3701, 0.7049, 0.9529], ["S", "4e", 0.2479, 0.6316, 0.2216], ["O", "4e", 0.1025, 0.7507, 0.142], ["O", "4e", 0.1951, 0.0014, 0.8167], ["O", "4e", 0.3323, 0.5729, 0.0901], ["O", "4e", 0.4134, 0.727, 0.368]], "relaxed_in": "r²SCAN", "starting_structure": "a measured one from the Crystallography Open Database"}, "values": {"electron_mass_mₑ": 0.5, "electron_masses_by_direction_mₑ": {"at 6° from the normal to the ab plane": 0.48, "along b": 0.51, "at 6° from a": 0.52}, "electron_density_of_states_mass_mₑ": 0.5, "effective_density_of_conduction_states_at_300_K_per_cm3": 8.8e+18, "conduction_bottom_at": "Γ", "distance_to_the_next_conduction_band_eV": 1.47, "hole_mass_mₑ": 29, "hole_masses_by_direction_mₑ": {"at 7° from c": 20, "along b": 24, "at 7° from the normal to the bc plane": "over 50"}, "hole_density_of_states_mass_mₑ": 20, "effective_density_of_valence_states_at_300_K_per_cm3": 2.3e+21, "valence_top_at": "Γ", "distance_to_the_next_valence_band_eV": 0.0}, "ground_state": {"method": "r²SCAN", "program": "dft", "energy_above_hull_meV_per_atom": 0, "magnetic_order": "none"}, "notes_on_the_results": {"notes": ["Holes, whose edge lies at Γ: 19.5 mₑ at 7° from c, 24.0 along b and 110 at 7° from the normal to the bc plane, with a harmonic mean of 29.4. Their density-of-states mass, with all bands and valleys, is 20.3 mₑ. At the edge's own wavevector, the next band lies 0.04 eV lower. Among the states within 0.1 eV of the edge, that vertical distance falls to zero."]}, "run_times": {"this_property": ["r²SCAN single point with band energies, 5 runs (28 atoms, 3×3×3 k-mesh): from 10 s (bands at 40 k-points) to 34 s (bands at 320 k-points) on 16 vCPUs, summing to 1.9 min.", "r²SCAN single point with band energies (28 atoms, 3×3×3 k-mesh, bands at 1 k-point): 12 s on 4 vCPUs (AMD EPYC).", "BoltzTraP2, band interpolation and Boltzmann transport (28 atoms, 9 bands, 323 irreducible k-points): 4 s on 4 vCPUs (AMD EPYC).", "Together these used 32 vCPU-minutes."]}}